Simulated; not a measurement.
{"formula": "SrMg2In3", "space_group": "P6_3/mmc", "property": "plasma frequency and Fermi velocity", "method": {"name": "r²SCAN", "program": "The DFT code and BoltzTraP2 26.3.1", "known_error": "In our tests on 28 metals, its plasma frequencies missed the measured ones by 13% in the median and were mostly too high, most of all in the magnets Fe and FeSn, at 1.7 and 2.6 times the measured."}, "notes": ["BoltzTraP2 interpolated the bands from 2340 irreducible k-points. The sums over the Fermi surface are at 300 K, without spin–orbit coupling. The plasma frequency is Drude's, unscreened. All electrons are taken to have one mean free path λ, which isn't calculated. Correlations that make electrons heavier are left out."], "caution": "The crystal's structure or ground state is in some doubt; see the notes after the results.", "structure": {"cell": {"a": 5.152, "c": 13.984}, "sites": [["Sr", "2b", 0, 0, 0.25], ["Mg", "4f", "1/3", "2/3", 0.0861], ["In", "2a", 0, 0, 0], ["In", "4f", "1/3", "2/3", 0.6359]], "relaxed_in": "r²SCAN", "starting_structure": "a calculated one from the Alexandria database"}, "values": {"plasma_frequency_eV": 4.21, "rms_fermi_velocity_1e5_m_per_s": 6.21, "resistivity_times_mean_free_path_1e-16_ohm_m2": 19.0, "lowest_plasma_frequency_eV": 3.0, "highest_plasma_frequency_eV": 4.7, "resistivity_times_mean_free_path_along_best_axis_1e-16_ohm_m2": 15.6, "resistivity_times_mean_free_path_along_worst_axis_1e-16_ohm_m2": 33.9}, "ground_state": {"method": "r²SCAN", "program": "dft", "energy_above_hull_meV_per_atom": 108, "magnetic_order": "none"}, "notes_on_the_results": {"notes": ["The plasma frequency is 4.70 eV in the ab plane and 3.00 along c, with a root mean square of 4.21. On their own k-mesh, these sums have 0.47 states per eV and atom at the Fermi level.", "The resistivity times λ is 15.6 × 10⁻¹⁶ Ω m² in the ab plane and 33.9 along c, with a harmonic mean of 19.0.", "The remaining notes are on the crystal's structure and ground state.", "Started from a learned potential's guess instead, DFT relaxes the crystal into another form, with space group P6_3/mmc and 27.32 Å³ per atom, which is 3 meV per atom lower."]}, "run_times": {"this_property": ["r²SCAN single point with band energies (12 atoms, 192 k-points, bands at 36 k-points): 30 s on 4 vCPUs (Intel Xeon).", "r²SCAN single point with band energies, 11 runs (12 atoms, 192 k-points): from 9 s (bands at 148 k-points) to 48 s (bands at 1,170 k-points) on 16 vCPUs, summing to 4.2 min.", "BoltzTraP2, band interpolation and Boltzmann transport, 6 runs (12 atoms, 9 bands): from 4 s (36 irreducible k-points) to 47 s (2,340 irreducible k-points) on 4 vCPUs (Intel Xeon), summing to 76 s.", "Together these used 75 vCPU-minutes."]}}